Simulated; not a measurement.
{"formula": "Au4InGaBi2", "space_group": "P2/m", "property": "electric field gradients and quadrupole couplings", "method": {"name": "r²SCAN", "program": "dft", "known_error": "These runs use's own PAW data, which differ from the ground state's."}, "notes": ["Spin–orbit coupling is left out, which can move the gradients at and beside Au, In and Bi. In our tests it moved some heavy elements' by next to nothing, and Bi's in Bi₂Se₃ by over half."], "caution": "Some of these results are doubtful; see the notes after them.", "structure": {"cell": {"a": 6.377, "b": 4.216, "c": 7.338, "beta": 112.26}, "sites": [["Au", "2m", 0.1998, 0, 0.7208], ["Au", "2n", 0.2116, 0.5, 0.2505], ["In", "1a", 0, 0, 0], ["Ga", "1f", 0, 0.5, 0.5], ["Bi", "1e", 0.5, 0.5, 0], ["Bi", "1g", 0.5, 0, 0.5]], "relaxed_in": "r²SCAN", "starting_structure": "a calculated one from the Alexandria database"}, "values": {"sites": {"Au1": {"Vzz_1e21_V_per_m2": 1.96, "asymmetry": 0.71, "isotope": "197Au", "quadrupole_coupling_size_MHz": 25.9, "highest_NQR_line_MHz": 14.0}, "Au2": {"Vzz_1e21_V_per_m2": 3.42, "asymmetry": 0.04, "isotope": "197Au", "quadrupole_coupling_size_MHz": 45.2, "highest_NQR_line_MHz": 22.6}, "In": {"Vzz_1e21_V_per_m2": 12.7, "asymmetry": 0.19, "isotope": "115In", "quadrupole_coupling_size_MHz": 238, "highest_NQR_line_MHz": 39.5}, "Ga": {"Vzz_1e21_V_per_m2": 7.14, "asymmetry": 0.09, "isotope": "69Ga", "quadrupole_coupling_size_MHz": 29.5, "highest_NQR_line_MHz": 14.8}, "Bi1": {"Vzz_1e21_V_per_m2": -5.49, "asymmetry": 0.32, "Vzz_axis": "at 28° to its shortest bond (to Au)", "isotope": "209Bi", "quadrupole_coupling_size_MHz": 56.0, "highest_NQR_line_MHz": 9.26}, "Bi2": {"Vzz_1e21_V_per_m2": -6.22, "asymmetry": 0.96, "Vzz_axis": "along b", "isotope": "209Bi", "quadrupole_coupling_size_MHz": 63.5, "highest_NQR_line_MHz": 9.74}}}, "ground_state": {"method": "r²SCAN", "program": "dft", "energy_above_hull_meV_per_atom": 77, "magnetic_order": "none"}, "notes_on_the_results": {"notes": ["The gradients are for atoms at rest. Vzz is the tensor's principal value of largest size. A coupling is the size of eQVzz/h, for the isotope's tabulated quadrupole moment Q (Stone, IAEA, INDC(NDS)-0833, 2021, and for Bi arXiv:2503.19488). A site's number counts its element's sites in the structure's order.", "At Bi1, a coarser mesh of k-points changes the gradient by 24%.", "At Bi2, a coarser mesh of k-points changes the gradient by 10%.", "By Löwdin's projections in the DFT code, Bi1's p orbital along the axis of Vzz holds 1.07 electrons, and the two across it 1.01 each on average; Bi2's p orbital along the axis of Vzz holds 1.08 electrons, and the two across it 1.02 each on average. These counts move charge from anions to cations, so they compare only between sites with like neighbours, and to about 0.03 electron. In our tests an imbalance of under 0.2 electron followed the gradient poorly.", "The gradient at Au1 and Au2 is less sure than the known error says. Those of linear gold(I) were 11 to 38% too small, and those of square-planar gold(III) up to 1.9 mm/s off, most of all where the measured one is near zero.", "At Au1, Au2, In and Ga, a coarser mesh of k-points may change the gradient by up to a quarter, or by 0.04 × 10²¹ V/m² where it is small.", "Where the asymmetry is near 1, Vzz's sign and axis say little."]}, "run_times": {"this_property": ["r²SCAN single point with electric field gradients (8 atoms, 2,178 k-points): 40 s on 16 vCPUs (Intel Xeon).", "r²SCAN single point with electric field gradients on a coarser k-mesh as a check (8 atoms, 1,080 k-points): 59 s on 4 vCPUs (Intel Xeon).", "r²SCAN single point (8 atoms, 490 k-points): 17 s on 16 vCPUs (AMD EPYC).", "Together these used 19 vCPU-minutes."]}}